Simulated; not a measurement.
{"formula": "Sc3Mg2In3", "space_group": "Immm", "property": "magnetic ground state among collinear orders", "method": {"name": "r²SCAN", "program": "dft", "known_error": "On metals with no moment on V to Ni or in an f shell in our tests, it told rightly whether a magnet has a net moment or is an antiferromagnet in 4 of 7, gave moments to 7 of 18 that have no magnetic order, and made weak magnets' moments several times too large. Its competing phases and elements may have used any of our builds. Put on one zero, their energies agreed within 0.13 meV per atom in nine of ten, but about one magnetic run in fifty ended in another state."}, "notes": ["The moments are spins alone, and a site's is that within a sphere whose radius is about 0.4 of its atom's shortest bond.", "A label such as Sc1 counts that element's sites, in the structure's order.", "r²SCAN can give a metal moments that are too large, or that the real one lacks, and can choose the wrong order."], "caution": "Some of these results are doubtful; see the notes after them.", "values": {"magnetic_order": "antiferromagnetic", "kind_of_order_is_decided_in_this_method": true, "net_moment_μB_per_formula_unit": 0.0, "site_moments_μB": {"Sc1": [0.54, -0.54], "Sc2": [0.32, -0.32]}, "list_of_orders": [{"order": "the ground state's order (spins opposed in all of the Sc1–Sc1 pairs at 4.40 Å, all of the Sc2–Sc2 pairs at 4.40 Å, none of the Sc1–Sc1 pairs at 4.54 Å and half of the Sc2–Sc2 pairs at 5.65 Å)", "energy_meV_per_magnetic_atom": -6.5}, {"order": "parallel spins", "energy_meV_per_magnetic_atom": 0}, {"order": "spins opposed in none of the Sc1–Sc1 pairs at 4.40 Å, none of the Sc2–Sc2 pairs at 4.40 Å, none of the Sc1–Sc1 pairs at 4.54 Å and all of the Sc2–Sc2 pairs at 5.65 Å", "energy_meV_per_magnetic_atom": 2.1}]}, "structure": {"cell": {"a": 4.403, "b": 4.553, "c": 17.92}, "sites": [["Sc", "2a", 0, 0, 0], ["Sc", "4j", 0.5, 0, 0.3801], ["Mg", "4i", 0, 0, 0.2481], ["In", "2c", 0.5, 0.5, 0], ["In", "4j", 0.5, 0, 0.1329]], "relaxed_in": "r²SCAN", "starting_structure": "a calculated one from the Alexandria database"}, "ground_state": {"method": "r²SCAN", "program": "dft", "energy_above_hull_meV_per_atom": 84}, "notes_on_the_results": {"notes": ["By their coarse meshes of k-points, the list's energies can be several meV off.", "Spins are parallel out to 4.30 Å, and opposed in all of the Sc1–Sc1 pairs at 4.40 Å and in all of the Sc2–Sc2 pairs at 4.40 Å. The spins form alternating (101) layers, 4.3 Å apart.", "This is the lowest state found from 13 collinear starts. The list's distances and energies, per Sc, are from rougher runs with fewer k-points, on the structure relaxed from parallel spins. With the two compared states relaxed and with the full k-points, this state lies 4.9 meV per Sc below parallel spins. The list leaves out further states, from +17.3 up."]}}